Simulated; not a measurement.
{"formula": "Ni8Rh6Pt", "space_group": "P-1", "property": "orbital make-up of the electronic states", "method": {"name": "r²SCAN, with Löwdin's projections of the states", "program": "our DFT code", "known_error": "In our tests on 61 crystals, our DFT code and VASP agreed within 0.05 eV on a centre and 1 point on a share nine times in ten, but another choice of orbitals often changes a share by 10 to 60% of itself, and typically moves a centre by 0.1 eV, or by 0.3 for an early metal's d and 0.7 for a metal's p."}, "notes": ["Our DFT code projects the states on free atoms' orbitals, made orthogonal by Löwdin's method, and our own script averages over energy, so counts and shares are approximate.", "A shell's centre is the mean energy of the middle 80% of its filled states, over all its element's atoms, and its marks are the means around their 10% and 90% points. Its count includes its share of the bonds, so a formally empty shell has one too.", "Energies are from the Fermi level, and states are counted down to −12 eV. A shell may have gaps between its marks, so its centre is a mean and needn't be a level. Weight in a distant band can pull a mark far out, and the centre too.", "Densities of states are of both spins, and are converged to about 5%, except beside narrow peaks and in dips. Those at the Fermi level are averaged over about 0.1 eV, so beside a steep edge they take in its tail.", "The rest of the states lies in shells that aren't named, such as most elements' outer s, or in no orbital, as between the atoms. Most metals' empty p shells aren't projected on, so their neighbours' counts and shares take in part of that weight.", "These states are calculated without spin–orbit coupling, which would split Pt 5d.", "The remaining notes are on the crystal's structure and ground state.", "The magnetic orders were compared without spin–orbit coupling, which is strong on Rh, and can change which is lowest.", "r²SCAN can give a metal moments that are too large, or that the real one lacks, and can choose the wrong order."], "values": {"filled_shells": {"Ni 3d": {"electrons_per_atom": 8.7, "centre_eV": -2.24, "lower_mark_eV": -4.3, "upper_mark_eV": -0.7}, "Rh 4d": {"electrons_per_atom": 8.3, "centre_eV": -2.99, "lower_mark_eV": -5.4, "upper_mark_eV": -0.6}, "Pt 5d": {"electrons_per_atom": 8.9, "centre_eV": -3.95, "lower_mark_eV": -5.9, "upper_mark_eV": -1.0}}, "states_at_the_fermi_level_per_eV_per_atom": 1.01, "mean_states_per_eV_per_atom_in_ranges_from_the_fermi_level": {"−1.5 to 0 eV": 1.66, "−0.3 to 0 eV": 1.13, "0 to 0.3 eV": 0.99, "0 to 1.5 eV": 0.78}, "shares_at_the_fermi_level_percent": {"Ni 3d": 53, "Rh 4d": 37, "Pt 5d": 4, "the rest": 6}, "states_at_the_fermi_level_per_eV_per_atom_of_its_element": {"Ni 3d": 1.0, "Rh 4d": 0.94, "Pt 5d": 0.62}}, "structure": {"cell": {"a": 4.512, "b": 6.866, "c": 6.868, "alpha": 73.58, "beta": 71.15, "gamma": 70.9}, "sites": [["Ni", "2i", 0.0001, 0.6669, 0.6669], ["Ni", "2i", 0.397, 0.0029, 0.2006], ["Ni", "2i", 0.4019, 0.3355, 0.5316], ["Ni", "2i", 0.4023, 0.6686, 0.8611], ["Rh", "2i", 0.2024, 0.6557, 0.2762], ["Rh", "2i", 0.2066, 0.9973, 0.5948], ["Rh", "2i", 0.209, 0.3372, 0.9333], ["Pt", "1a", 0, 0, 0]], "relaxed_in": "r²SCAN", "starting_structure": "a calculated one from the Alexandria database"}, "ground_state": {"method": "r²SCAN", "program": "our DFT code", "energy_above_hull_meV_per_atom": 29, "magnetic_order": "ferromagnetic"}, "notes_on_the_results": {"notes": ["Within 1.5 eV of the Fermi level the density of states, per eV and atom and averaged over about 0.1 eV, is highest (2.28) at the lower end of that range. Within 1.5 eV of the Fermi level it is lowest (0.31) at the upper end of that range."]}, "run_times": {"this_property": ["Our DFT code, r²SCAN single point with density of states (15 atoms, 324 k-points, 1,936-point k-mesh for the density of states, spin-polarised): 8.4 min on 16 vCPUs (Intel Xeon)."]}}